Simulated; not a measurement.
{"material": "amorphous SiO₂/largely crystalline HfO₂ with an oxide layer of 75% Ac and 25% Pb", "family": "dipole layers between amorphous silica and largely crystalline hafnia", "design": {"dopant": "Pb", "codopant": "Ac", "share": 75}, "added_cations_1e14_per_cm2": {"Ac": 5.44, "Pb": 1.81}, "method": "Learned potentials made this structure. NEP89 quenched the two films, and PET-MAD relaxed them, and then, with every mass set to 25 u, melted the middle of the stack at 5000 K, held it at 3200 K for 4.5 ps, cooled it to 1400 K in 9 ps and then to 100 K, and relaxed it. r²SCAN at 500 eV (PAW, Γ point, dipole correction) then relaxed it for up to 12 steps, towards 0.12 eV/Å. Atoms tagged 0 stayed where the potentials put them, and those tagged 2 moved as one body. The undoped stacks' and crystalline oxides' values were calculated beforehand in the DFT code, with the same PAW files. A threshold shift is the vacuum step of a blank, which is the same stack with a layer of HfO₂, less this stack's.", "check_against_measurements": "This method missed its check: for six elements, differences between mean shifts were 0.32 V off, where 0.25 was allowed and predicting no change gives 0.44. That supports a large change's direction, and not its size. The other quantities are unchecked. No measured shift was compared for Ac. No measured shift was compared for Pb.", "limits": "There is no silicon channel, gate metal or fixed charge, and the layer was put at the interface by hand. The potentials have no explicit long-range electrostatics. PET-MAD's energies favour large dipoles more than r²SCAN's do, so it probably exaggerates differences between layers. The slab's free faces can set its gap. The melt's height is fixed by an assumed volume for each oxide, which the added thickness mostly repeats.", "note": "This is one small glass. Its step scatters from glass to glass by 0.6 to 1.2 V, depending on the layer, so only the mean of many is a prediction. A state's shares are as the DFT code divides it among the atoms, and another division would give other shares.", "zero_of_the_shifts": "The blank only adds HfO₂ to HfO₂, which should shift nothing, yet its vacuum step lies 0.26 ± 0.05 V from that of the stack with no layer, for an unknown cause. So the zero of these shifts is unsure by about that much, and those from the blank were mostly more negative than the measured ones.", "threshold_shift_of_all_cells_V": {"mean": -0.815, "standard_error": 0.072, "cells": 127, "mean_from_the_stack_with_no_layer": -0.549}, "r2SCAN": {"vacuum_step_hafnia_less_silica_eV": -2.89, "slab_gap_eV": 3.084, "highest_filled_state_shares": {"Si": 0.03, "O": 0.95, "Hf": 0.0, "Ac": 0.02, "Pb": 0.0}, "lowest_empty_state_shares": {"Si": 0.0, "O": 0.41, "Hf": 0.58, "Ac": 0.0, "Pb": 0.0}, "threshold_shift_V": 0.958, "largest_force_left_eV_per_angstrom": 0.061, "dopants": {"Ac": {"effective_coordination_number": 5.85, "oxygen_bond_angstrom": 2.539, "share_of_its_oxygens_on_Si": 0.43, "share_of_its_oxygens_on_Hf": 0.57}, "Pb": {"effective_coordination_number": 2.43, "oxygen_bond_angstrom": 2.248, "share_of_its_oxygens_on_Si": 0.43, "share_of_its_oxygens_on_Hf": 0.57}}, "Si_O_Si_bridges": 42, "oxygens_on_one_Si": 12, "O_O_bonds": 0}, "structure_from_the_learned_potentials": {"cell_angstrom": [10.5, 10.5, 30.0], "elements": "Si O O O O Si Si O O O Si O Si O O Si Si O Si Si O O O O O O O Si O O Si O O O O O O O Si O Si Si O O Si O Si O O O O Si O O O O Si O O O Si O O Si O O Si O O Si Si Si O Hf Hf O O O O O O O O Hf O Hf O O O O O Hf O Hf O Hf O O O O O Hf Hf O O Hf Hf O O O O O Hf Hf O O O O Hf Hf O O O O Hf Hf O O O O Hf Hf O O Hf Hf O Hf Hf O O O Hf O Ac O O Ac O Ac O Ac O O O Ac O Ac Pb O O Pb O", "tags": "0000010110110111001010101011001011000011011001010110110111100001101001002212221211111122212121211221211122121112221111221221121112222221122122111111111111111111111", "positions_angstrom": [[2.89, 8.423, 5.964], [7.888, 6.806, 6.312], [8.286, 2.009, 7.29], [9.665, 8.575, 5.816], [4.387, 8.602, 5.388], [10.313, 1.748, 13.142], [6.776, 9.222, 8.845], [4.192, 3.34, 10.056], [9.26, 9.076, 12.332], [8.072, 8.752, 7.981], [2.366, 7.303, 13.559], [8.075, 5.411, 10.996], [1.938, 3.24, 7.031], [7.584, 9.861, 10.208], [10.473, 5.037, 18.871], [9.221, 6.061, 10.015], [1.843, 8.073, 8.505], [3.144, 2.26, 6.551], [8.194, 8.639, 11.128], [1.388, 6.0, 6.506], [4.791, 1.995, 12.923], [4.971, 0.527, 5.798], [1.174, 8.364, 13.017], [1.742, 9.541, 5.606], [6.235, 1.884, 10.694], [8.966, 5.626, 8.5], [9.113, 7.656, 10.233], [7.124, 6.044, 12.146], [0.643, 9.047, 7.964], [0.4, 2.81, 6.726], [0.479, 1.134, 10.284], [2.182, 4.626, 6.268], [4.763, 10.272, 11.411], [0.235, 5.634, 10.406], [7.006, 9.18, 5.553], [5.868, 2.868, 6.243], [1.496, 6.551, 8.037], [10.315, 5.756, 6.208], [0.321, 9.559, 12.303], [6.104, 7.963, 9.593], [8.16, 8.385, 6.387], [7.654, 0.578, 14.297], [8.176, 9.673, 14.919], [10.125, 0.452, 6.336], [8.85, 5.644, 6.877], [2.034, 1.621, 10.285], [0.329, 9.528, 6.426], [2.254, 8.118, 10.017], [4.987, 1.571, 8.302], [10.211, 1.967, 11.515], [2.362, 6.271, 12.256], [9.874, 1.693, 7.308], [0.546, 10.092, 10.796], [6.839, 0.407, 12.92], [2.157, 7.042, 5.528], [7.146, 7.723, 12.017], [5.614, 0.99, 11.962], [2.013, 3.999, 11.293], [0.519, 0.294, 13.323], [5.635, 9.435, 7.718], [4.702, 1.822, 6.71], [6.578, 3.609, 8.604], [3.113, 8.473, 7.581], [1.101, 5.306, 11.73], [0.531, 2.812, 14.108], [1.97, 3.516, 8.616], [2.579, 3.124, 10.039], [10.328, 1.296, 8.792], [8.047, 4.34, 6.412], [5.546, 2.615, 9.437], [7.188, 3.207, 7.134], [5.518, 9.542, 6.105], [3.33, 2.31, 22.784], [10.33, 0.84, 24.177], [9.837, 0.165, 20.521], [6.826, 2.31, 22.788], [5.075, 4.797, 24.554], [5.081, 7.238, 24.605], [4.987, 8.694, 20.929], [5.082, 10.047, 24.55], [9.822, 1.174, 16.834], [2.106, 0.103, 16.62], [0.094, 1.886, 19.738], [3.354, 9.997, 20.423], [2.731, 1.118, 19.374], [10.355, 3.737, 20.312], [10.327, 4.838, 22.597], [10.324, 7.561, 22.792], [10.335, 10.089, 22.593], [5.185, 0.681, 20.293], [1.582, 10.044, 24.548], [4.9, 7.535, 18.894], [3.327, 4.838, 22.598], [3.379, 4.986, 20.478], [10.328, 2.312, 22.791], [6.748, 4.561, 20.286], [8.668, 8.905, 20.934], [3.328, 7.559, 22.794], [8.576, 4.797, 24.552], [6.264, 3.383, 18.679], [6.832, 7.557, 22.786], [1.101, 1.114, 17.883], [10.022, 2.973, 15.852], [8.199, 3.735, 16.664], [1.582, 1.986, 24.6], [3.331, 0.84, 24.175], [8.806, 5.685, 17.453], [8.574, 7.242, 24.612], [6.541, 8.755, 18.722], [7.771, 6.868, 16.249], [8.467, 3.579, 20.951], [3.334, 10.084, 22.593], [6.828, 6.091, 24.181], [8.576, 3.427, 23.079], [3.362, 3.917, 18.79], [4.52, 6.726, 17.164], [7.692, 5.813, 13.648], [4.959, 3.515, 20.934], [6.827, 0.842, 24.18], [8.578, 8.677, 23.076], [7.838, 5.801, 19.207], [1.576, 4.794, 24.553], [8.582, 10.05, 24.545], [1.61, 9.064, 20.972], [4.501, 2.28, 19.208], [1.577, 8.675, 23.076], [8.1, 0.591, 19.693], [0.065, 9.87, 18.897], [6.861, 1.327, 15.519], [5.076, 1.99, 24.607], [5.077, 3.429, 23.079], [5.081, 8.675, 23.078], [1.572, 7.236, 24.606], [6.828, 10.087, 22.596], [10.323, 6.09, 24.182], [6.728, 9.844, 20.442], [1.692, 3.842, 21.008], [1.579, 3.428, 23.077], [3.325, 6.089, 24.184], [9.937, 7.426, 17.626], [8.576, 1.99, 24.606], [6.829, 4.835, 22.598], [6.3, 2.926, 16.592], [10.28, 5.054, 16.061], [5.699, 6.552, 15.028], [2.532, 6.468, 19.44], [0.079, 5.3, 12.94], [4.346, 8.043, 11.041], [5.558, 5.662, 12.211], [0.255, 7.412, 19.849], [3.604, 9.044, 18.675], [8.536, 9.52, 17.252], [5.307, 4.227, 15.549], [8.877, 1.681, 13.982], [1.178, 2.971, 17.031], [2.126, 5.286, 17.076], [1.835, 6.675, 14.94], [9.722, 6.86, 14.373], [4.088, 3.956, 13.148], [3.864, 7.846, 13.682], [4.83, 1.652, 17.344], [4.126, 10.09, 16.499], [5.194, 5.973, 20.177]]}, "structure_after_r2SCAN": {"cell_angstrom": [10.5, 10.5, 30.0], "elements": "Si O O O O Si Si O O O Si O Si O O Si Si O Si Si O O O O O O O Si O O Si O O O O O O O Si O Si Si O O Si O Si O O O O Si O O O O Si O O O Si O O Si O O Si O O Si Si Si O Hf Hf O O O O O O O O Hf O Hf O O O O O Hf O Hf O Hf O O O O O Hf Hf O O Hf Hf O O O O O Hf Hf O O O O Hf Hf O O O O Hf Hf O O O O Hf Hf O O Hf Hf O Hf Hf O O O Hf O Ac O O Ac O Ac O Ac O O O Ac O Ac Pb O O Pb O", "tags": "0000010110110111001010101011001011000011011001010110110111100001101001002212221211111122212121211221211122121112221111221221121112222221122122111111111111111111111", "positions_angstrom": [[2.89, 8.423, 5.964], [7.888, 6.806, 6.312], [8.286, 2.009, 7.29], [9.665, 8.575, 5.816], [4.387, 8.602, 5.388], [10.221, 1.905, 13.062], [6.776, 9.222, 8.845], [4.182, 3.401, 10.036], [9.165, 9.197, 12.246], [8.072, 8.752, 7.981], [2.23, 7.468, 13.492], [8.006, 5.426, 10.975], [1.938, 3.24, 7.031], [7.554, 9.929, 10.172], [10.147, 5.254, 18.724], [9.17, 6.079, 10.013], [1.843, 8.073, 8.505], [3.144, 2.26, 6.551], [8.094, 8.66, 11.077], [1.388, 6.0, 6.506], [4.678, 2.006, 12.886], [4.971, 0.527, 5.798], [1.071, 8.519, 12.935], [1.742, 9.541, 5.606], [6.192, 1.935, 10.695], [8.966, 5.626, 8.5], [9.07, 7.67, 10.248], [7.054, 6.029, 12.142], [0.643, 9.047, 7.964], [0.4, 2.81, 6.726], [0.473, 1.223, 10.27], [2.182, 4.626, 6.268], [4.738, 10.281, 11.354], [0.191, 5.656, 10.37], [7.006, 9.18, 5.553], [5.868, 2.868, 6.243], [1.496, 6.551, 8.037], [10.315, 5.756, 6.208], [0.21, 9.699, 12.242], [6.224, 7.941, 9.65], [8.16, 8.385, 6.387], [7.602, 0.74, 14.21], [8.202, 9.849, 14.77], [10.125, 0.452, 6.336], [8.85, 5.644, 6.877], [2.029, 1.7, 10.346], [0.329, 9.528, 6.426], [2.206, 8.134, 10.024], [4.987, 1.571, 8.302], [10.156, 2.092, 11.435], [2.295, 6.384, 12.24], [9.874, 1.693, 7.308], [0.522, 10.185, 10.754], [6.777, 0.495, 12.866], [2.157, 7.042, 5.528], [7.17, 7.726, 12.104], [5.534, 1.023, 11.919], [1.997, 4.113, 11.277], [0.361, 0.429, 13.28], [5.635, 9.435, 7.718], [4.702, 1.822, 6.71], [6.578, 3.609, 8.604], [3.113, 8.473, 7.581], [1.043, 5.407, 11.715], [0.447, 2.968, 14.015], [1.97, 3.516, 8.616], [2.568, 3.196, 10.053], [10.328, 1.296, 8.792], [8.047, 4.34, 6.412], [5.523, 2.642, 9.424], [7.188, 3.207, 7.134], [5.518, 9.542, 6.105], [2.946, 2.683, 22.618], [9.946, 1.213, 24.011], [9.51, 0.402, 20.308], [6.442, 2.683, 22.623], [4.691, 5.17, 24.388], [4.697, 7.612, 24.439], [4.604, 9.018, 20.788], [4.698, 10.42, 24.384], [9.536, 1.431, 16.655], [1.817, 0.385, 16.424], [-0.242, 2.127, 19.58], [2.989, 10.318, 20.229], [2.393, 1.434, 19.192], [9.997, 3.964, 20.139], [9.943, 5.211, 22.431], [9.94, 7.934, 22.626], [9.951, 10.462, 22.427], [4.826, 0.987, 20.136], [1.199, 10.417, 24.382], [4.485, 7.811, 18.734], [2.943, 5.212, 22.433], [3.05, 5.262, 20.303], [9.944, 2.686, 22.625], [6.408, 4.869, 20.077], [8.281, 9.206, 20.791], [2.944, 7.932, 22.628], [8.192, 5.17, 24.387], [5.947, 3.646, 18.519], [6.448, 7.93, 22.62], [0.777, 1.362, 17.682], [9.775, 3.216, 15.662], [7.956, 3.946, 16.594], [1.198, 2.359, 24.435], [2.947, 1.213, 24.01], [8.548, 5.907, 17.268], [8.19, 7.615, 24.446], [6.14, 9.034, 18.567], [7.52, 7.164, 16.138], [8.109, 3.906, 20.803], [2.95, 10.457, 22.428], [6.444, 6.464, 24.015], [8.192, 3.8, 22.913], [3.032, 4.195, 18.642], [4.218, 6.971, 17.019], [7.573, 5.74, 13.648], [4.603, 3.813, 20.778], [6.443, 1.215, 24.014], [8.194, 9.05, 22.911], [7.534, 6.066, 19.026], [1.192, 5.167, 24.387], [8.198, 10.423, 24.379], [1.195, 9.45, 20.813], [4.177, 2.56, 19.01], [1.194, 9.048, 22.911], [7.76, 0.846, 19.483], [-0.278, 10.106, 18.693], [6.775, 1.42, 15.459], [4.692, 2.364, 24.441], [4.693, 3.803, 22.913], [4.697, 9.048, 22.912], [1.188, 7.609, 24.441], [6.445, 10.46, 22.43], [9.939, 6.463, 24.016], [6.362, 10.139, 20.243], [1.313, 4.186, 20.856], [1.195, 3.801, 22.911], [2.941, 6.462, 24.018], [9.739, 7.611, 17.474], [8.192, 2.363, 24.44], [6.445, 5.208, 22.432], [6.125, 3.046, 16.47], [9.989, 5.287, 15.883], [5.501, 6.678, 14.892], [2.272, 6.805, 19.31], [0.001, 5.467, 12.906], [4.318, 8.008, 11.013], [5.463, 5.729, 12.162], [-0.086, 7.65, 19.706], [3.238, 9.367, 18.502], [8.229, 9.7, 17.095], [5.143, 4.308, 15.404], [8.751, 1.913, 13.865], [0.889, 3.217, 16.886], [1.788, 5.596, 16.926], [1.631, 6.914, 14.872], [9.494, 7.149, 14.19], [3.982, 3.967, 13.11], [3.73, 8.01, 13.631], [4.593, 1.828, 17.205], [3.81, 10.315, 16.268], [4.863, 6.261, 20.015]]}, "run_times": ["melt and quench of 2 cells with the learned potential PET-MAD, 64 runs (163 atoms): 2,033 to 6,212 s each on 4 vCPUs (AMD EPYC, Intel Xeon).", "r²SCAN relaxation, 128 runs (163 atoms): 341 to 1,994 s each on 16 vCPUs (AMD EPYC, Intel Xeon).", "HSE06 single point, 4 runs (163 atoms): 802 to 1,280 s each on 16 vCPUs (AMD EPYC, Intel Xeon)."]}